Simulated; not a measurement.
{"formula": "Pd4Cu3Au", "space_group": "Pmma", "property": "optical response and colour of a metal", "method": {"name": "r²SCAN", "program": "dft", "known_error": "In our tests on 21 metals, its reflectance near 633 nm missed the measured one by 4 percentage points in the median, but by 19 to 28 in copper, TiN and AuAl₂, and in an earlier test by 38 in VN."}, "notes": ["The spectrum is that of independent particles, without local fields or spin–orbit coupling. The free electrons' damping isn't calculated, but taken as 0.1 eV. The transitions between bands are smeared by 0.1 eV, and their lifetimes, which would smooth peaks and dips, are left out.", "A reflectance is a flat surface's at normal incidence, and the colour is that of its mirror reflection in daylight. They and ε are means over polarisations. The film is free-standing and has that mean ε, and the sunlight is AM1.5G. The sphere is far smaller than the wavelength, and a value for a range is a mean over photon energy.", "r²SCAN puts the filled d bands of Cu too high, so any transitions from them begin too low, in a true metal by some tenths of an eV.", "The lowest plasmon is taken as the first energy at which ε₁ rises through zero with an ε₂ under 2, or under 5 if that zero is sharp."], "values": {"unscreened_plasma_energy_of_free_electrons_eV": 4.91, "least_unscreened_plasma_energy_over_polarisations_eV": 4.34, "polarisation_of_plasmon_and_onset": "along b", "lowest_plasmon_eV": null, "interband_onset_eV": null, "reflectance_percent": {"450 nm": 55, "550 nm": 60, "633 nm": 62, "650 nm": 63}, "permittivity_at_633_nm": {"ε1": -7.9, "ε2": 18}, "interband_ε2": {"0.5 eV": 44, "0.75 eV": 49, "1 eV": 39, "1.25 eV": 32, "1.5 eV": 25, "2 eV": 17, "3 eV": 11, "5 eV": 5.4}, "plasmonic_quality_−ε1/ε2_at_633_nm": 0.44, "colour_CIELAB": {"L*": 82, "a*": 0, "b*": 4, "C*": 4}, "sunlight_absorbed_by_an_opaque_piece_percent": 34, "daylight_through_a_10_nm_film_percent": 27, "width_of_hyperbolic_range_eV": 0.0, "absorption_of_a_small_sphere_in_water_um2_per_um3": {"400 to 700 nm": 19, "700 to 1350 nm": 4.6}, "mean_interband_ε2_from_800_to_2500_nm": 38}, "structure": {"cell": {"a": 8.825, "b": 5.609, "c": 4.56}, "sites": [["Pd", "4g", 0, 0.2405, 0], ["Pd", "4k", 0.25, 0.2421, 0.3682], ["Cu", "2c", 0, 0, 0.5], ["Cu", "2e", 0.25, 0, 0.8627], ["Cu", "2f", 0.25, 0.5, 0.869], ["Au", "2d", 0, 0.5, 0.5]], "relaxed_in": "r²SCAN", "starting_structure": "a calculated one from the Alexandria database"}, "ground_state": {"method": "r²SCAN", "program": "dft", "energy_above_hull_meV_per_atom": 36, "magnetic_order": "none"}, "notes_on_the_results": {"notes": ["The free electrons' plasma energy is 4.91 eV (4.3 along a, 5.4 along b and 4.9 along c). The plasmon is given for light polarised along b, where the crystal conducts best. That polarisation's ε₁ first rises through zero at 7.07 eV, but with an ε₂ of 3.0 that is too damped to count as a plasmon. With such a loss a zero counts only if its width is under a fifth of its energy, and this one's width is more than that energy. That polarisation has no plasmon up to 24 eV.", "For light polarised along b, the ε₂ of the transitions between bands is already over 1 at 0.3 eV, the lowest energy that is looked at, so no onset is given.", "At 633 nm, depending on the polarisation, it reflects 63% along a, 60% along b and 63% along c, a contrast of 4 points by the unrounded values.", "The absorption of a small sphere of it in water has no strong, clear peak between 0.5 and 5 eV, but rises to 87 μm² per μm³ by 5 eV. The sphere's plasmon needs ε₁ near −3.5 and a small ε₂.", "From 7.07 eV to 7.14 eV, ε₁ is negative for one polarisation and positive for another. But to count as hyperbolic it has to be larger in size than ε₂ in both, and no such range is 0.05 eV wide. Within that stretch it comes nearest at 7.12 eV, where ε is −0.03 + 2.6i along a, 0.03 + 2.9i along b and 0.03 + 2.7i along c."]}, "run_times": {"this_property": ["r²SCAN single point with independent-particle optics (16 atoms, 280 k-points, 140-point k-mesh for the optics, 262 bands, k·p interpolation between the k-points): 6.7 min on 4 vCPUs (Intel Xeon)."]}}